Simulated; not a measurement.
{"formula": "BiInS", "space_group": "C2/m", "property": "pair of antisites", "of": {"defect": "Bi and In on each other's sites", "ends_as": "another defect, in which an exchanged atom lies far from the site that it was given", "charge": 0}, "method": {"name": "r²SCAN+rVV10 supercell, relaxed in a fixed cell", "program": "dft", "known_error": "It wasn't checked against measurement; in our tests larger cells changed it by up to 0.52 eV, and may change it by more where the two atoms aren't neighbours or leave their sites."}, "notes": ["Two nearby atoms of unlike elements, from among Bi and In, were exchanged in a supercell of 60 atoms that repeats every 12.5 Å, and all atoms were relaxed in the fixed cell.", "Only the neutral defect was calculated, though in a crystal with a gap a charged one may cost less.", "The values leave out spin–orbit coupling.", "The remaining notes are on the crystal's structure and ground state.", "The ground state's two gaps alone don't show whether spin–orbit coupling has inverted the bands.", "Without spin–orbit coupling, the gap in r²SCAN+rVV10 of a compound of Pb, Bi or Po can be far wider than the real one, as it is in PbTe and Bi₂Te₃.", "With spin–orbit coupling a gap in r²SCAN+rVV10 is usually too narrow, unless the bands are inverted, so it needn't be nearer the real one than the gap without."], "caution": "The crystal's structure or ground state is in some doubt; see the notes after the results.", "structure": {"cell": {"a": 12.484, "b": 4.084, "c": 7.803, "beta": 115.59}, "sites": [["Bi", "4i", 0.1512, 0, 0.4435], ["In", "4i", 0.1706, 0, 0.0924], ["S", "4i", 0.3873, 0, 0.1292]], "relaxed_in": "r²SCAN+rVV10", "starting_structure": "a calculated one from the Alexandria database"}, "values": {"energy_to_exchange_two_nearby_atoms_eV": 1.35}, "ground_state": {"method": "r²SCAN+rVV10", "program": "dft", "energy_above_hull_meV_per_atom": 50, "magnetic_order": "none"}, "notes_on_the_results": {"notes": ["The pair is Bi–In (2.85 Å), whose exchange takes 1.35 eV.", "The exchanged In ends 1.5 Å and the exchanged Bi ends 1.3 Å from the site that it was given, so the energy is that of what the swap turns into, and not of a plain pair of antisites. The distances that shorten by 0.4 Å or more, to under 3.6 Å, are 2 Bi–Bi from 3.91 to 3.04 Å, 1 Bi–In from 4.23 to 3.09 Å, 2 In–S from 3.75 to 3.23 Å and 2 In–S from 4.11 to 3.31 Å. In all, 1 In and 1 Bi move by 1.3 to 1.5 Å.", "The crystal's gap in r²SCAN+rVV10 is 0.74 eV, and the swap leaves no level deep in it, and no free electrons or holes.", "A learned potential (PET-OMat) gave DFT its first guess, and found no other low minimum by pushing the atoms around this pair, leaving aside any in which it goes back.", "The remaining notes are on the crystal's structure and ground state.", "The crystal lies 50 meV per atom above another structure of this formula, one built by analogy with a form of BiInTe, in space group Pnma."]}, "run_times": {"this_property": ["The learned potential PET-OMat, relaxations of a supercell with an antisite pair (60 atoms, 1 defect position): 38 s on 16 vCPUs (Intel Xeon).", "r²SCAN+rVV10 relaxation in a fixed cell, 2 runs (60 atoms, 9 k-points): 54 s (6 steps) and 94 s (8 steps) on 16 vCPUs (AMD EPYC).", "r²SCAN+rVV10 single point, 3 runs (60 atoms): from 51 s (9 k-points, spin-polarised) to 60 s (3×3×3 k-mesh) on 16 vCPUs (AMD EPYC), summing to 2.9 min.", "r²SCAN+rVV10 single point, 2 runs (6 atoms): 9 s (90 k-points) and 14 s (270 k-points) on 4 vCPUs (AMD EPYC).", "Together these used 97 vCPU-minutes.", "Its runs, timed or not, include those on the perfect crystal."]}}